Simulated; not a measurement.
{"formula": "RhIrO4", "space_group": "Cmmm", "property": "Mössbauer parameters", "of": {"nucleus": "193Ir"}, "method": {"name": "r²SCAN", "program": "dft", "known_error": "These runs use the DFT code's usual PAW data, as the ground state did."}, "notes": ["The hyperfine field rests on the calculated magnetic order, leaves out its orbital and dipolar parts, which can be as large, and isn't given as a value. It has hardly been tested at this nucleus, and may be several times off.", "Spin–orbit coupling is left out, which can move the gradients at and beside Ir. In our tests it moved some heavy elements' by next to nothing, and Bi's in Bi₂Se₃ by over half.", "The gradients are those of the magnetic state, whose order, uneven filling of the orbitals or slight distortion can give a site a gradient or an asymmetry that the structure's symmetry forbids.", "The remaining notes are on the crystal's structure and ground state.", "Without a U, r²SCAN can turn an insulating oxide or halide with moments into a metal.", "r²SCAN can give a metal moments that are too large, or that the real one lacks, and can choose the wrong order."], "caution": "The crystal's structure or ground state is in some doubt; see the notes after the results.", "structure": {"cell": {"a": 6.323, "b": 6.377, "c": 3.127}, "sites": [["Rh", "2a", 0, 0, 0], ["Ir", "2c", 0.5, 0, 0.5], ["O", "4h", 0.1956, 0, 0.5], ["O", "4i", 0, 0.31, 0]], "relaxed_in": "r²SCAN", "starting_structure": "a calculated one from the Open Quantum Materials Database"}, "values": {"sites": {"Ir": {"isomer_shift_mm_per_s": -0.42, "quadrupole_splitting_mm_per_s": -3.42, "Vzz_1e21_V_per_m2": -20.3, "asymmetry": 0.75, "Vzz_axis": "along c", "contact_hyperfine_field_T": null}}}, "ground_state": {"method": "r²SCAN", "program": "dft", "energy_above_hull_meV_per_atom": 0, "magnetic_order": "antiferromagnetic", "kind_of_order_is_decided_in_this_method": false}, "notes_on_the_results": {"notes": ["The parameters are for atoms at rest. Velocities are for the γ ray of 73 keV. The splitting has the sign of eQVzz, for the ground level's tabulated quadrupole moment Q of +751 mb (Stone, IAEA, INDC(NDS)-0833, 2021).", "At Ir the calculation gives a contact hyperfine field of size 14.9 T.", "By Löwdin's projections in the DFT code, Ir's d orbitals hold 6.92 electrons, and dxy + dx²−y² − (dxz + dyz)/2 − dz² is −0.10, with z along the axis of Vzz. These counts move charge from anions to cations, so they compare only between sites with like neighbours, and to about 0.03 electron. A positive imbalance makes Vzz more positive, but uneven p orbitals, which aren't counted, often outweigh it.", "The isomer shift is against Ir metal, from the density at the nucleus by a straight line that is fitted to the measured shifts of 7 sites. So few sites make the known error itself unsure, and five of them are complex ions, which we calculated in salts of our own choice.", "The remaining notes are on the crystal's structure and ground state.", "The crystal's relaxation began in space group P2/m with 6 atoms in the primitive cell, and ended within 0.03 Å of the higher symmetry of space group Cmmm.", "The magnetic order is undecided, since the lowest states are too close to rank with confidence.", "Spin–orbit coupling takes the ground state's largest spin moment from 0.21 to 0.12 μB."]}, "run_times": {"this_property": ["r²SCAN single point with electric field gradients (12 atoms, 1,400 k-points, spin-polarised): 68 s on 16 vCPUs (Intel Xeon).", "r²SCAN single point with electric field gradients on a coarser k-mesh as a check (12 atoms, 702 k-points, spin-polarised): 70 s on 16 vCPUs (Intel Xeon).", "r²SCAN single point (12 atoms, 702 k-points, spin-polarised): 48 s on 16 vCPUs (Intel Xeon).", "Together these used 50 vCPU-minutes."]}}